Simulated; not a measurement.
{"formula": "Ga2AsP", "space_group": "I-42d", "property": "Seebeck coefficient against doping and temperature", "of": {"carriers": "holes"}, "method": {"name": "Boltzmann equation at a constant relaxation time, on HSE06's bands with spin–orbit coupling, as our own script fitted them to its levels and r²SCAN's", "program": "The DFT code and BoltzTraP2 26.3.1"}, "notes": ["BoltzTraP2 interpolated the bands from 473 k-points that symmetry leaves distinct, and misses further points near the edges by about 2 meV.", "Each mass is that of one parabolic band with as many holes and the same conductivity or Seebeck coefficient.", "The values without an axis are for grains of all orientations side by side.", "While one sign of carrier conducts, the coefficient depends on how the relaxation time changes with energy, and not on its length. The second set of values has scattering in proportion to the density of states, which in doped crystals missed measurements by more, nearly always falling short, and sometimes had the wrong sign.", "Doping only moves the Fermi level in the static crystal's bands, which is crude at 10²¹ per cm³. Phonon drag and polarons are left out, and whether the crystal can be so doped or so heated isn't calculated.", "The remaining notes are on the crystal's structure and ground state.", "The gap in r²SCAN is typically 20 to 30% too narrow, by our tests."], "caution": "Some of these results are doubtful; see the notes after them.", "structure": {"cell": {"a": 5.558, "c": 11.104}, "sites": [["Ga", "8d", 0.2621, 0.25, 0.125], ["As", "4a", 0, 0, 0], ["P", "4b", 0, 0, 0.5]], "relaxed_in": "r²SCAN", "starting_structure": "a calculated one from the Alexandria database"}, "values": {"net_doping_per_cm3": [1e+18, 1e+19, 1e+20, 1e+21], "seebeck_coefficient_microvolt_per_K": {"300 K": [455, 264, 115, 40], "600 K": [575, 379, 201, 77], "900 K": [647, 450, 261, 110]}, "seebeck_coefficient_with_scattering_by_density_of_states_microvolt_per_K": {"300 K": [372, 189, 59, 22], "600 K": [487, 293, 127, 43], "900 K": [558, 362, 182, 64]}, "seebeck_coefficient_by_axis_microvolt_per_K": {"a": {"300 K": [454, 263, 114, 39], "600 K": [575, 379, 202, 77], "900 K": [647, 450, 261, 110]}, "c": {"300 K": [455, 265, 115, 40], "600 K": [575, 380, 201, 77], "900 K": [647, 450, 261, 109]}}, "conductivity_over_relaxation_time_1e18_per_ohm_m_s": {"300 K": [0.065, 0.64, 6.0, 57], "600 K": [0.06, 0.6, 5.8, 56], "900 K": [0.058, 0.58, 5.8, 56]}, "conductivity_over_relaxation_time_by_axis_1e18_per_ohm_m_s": {"a": {"300 K": [0.065, 0.64, 5.9, 57], "600 K": [0.06, 0.6, 5.8, 56], "900 K": [0.058, 0.58, 5.7, 55]}, "c": {"300 K": [0.065, 0.64, 6.0, 57], "600 K": [0.061, 0.61, 5.9, 57], "900 K": [0.059, 0.59, 5.8, 56]}}, "fermi_level_below_the_valence_band_top_eV": {"300 K": [-0.06, 0.0, 0.1, 0.34], "600 K": [-0.2, -0.07, 0.07, 0.34], "900 K": [-0.36, -0.18, 0.02, 0.32]}, "conductivity_mass_in_electron_masses": {"300 K": [0.43, 0.44, 0.47, 0.5], "600 K": [0.47, 0.47, 0.48, 0.5], "900 K": [0.48, 0.48, 0.49, 0.51]}, "seebeck_mass_in_electron_masses": {"300 K": [0.74, 0.76, 0.92, 1.3], "600 K": [0.94, 0.95, 1.0, 1.3], "900 K": [1.1, 1.1, 1.2, 1.3]}, "highest_power_factor_over_relaxation_time_1e10_W_per_m_K2_s": {"300 K": 10, "600 K": 34, "900 K": 67}, "doping_at_that_power_factor_per_cm3": {"300 K": 6e+20, "600 K": 7e+20, "900 K": 1e+21}, "seebeck_coefficient_at_that_power_factor_microvolt_per_K": {"300 K": 56, "600 K": 96, "900 K": 110}, "with_a_coefficient_of_at_least_100_microvolt_per_K": {"highest_power_factor_over_relaxation_time_1e10_W_per_m_K2_s": {"300 K": 8.3, "600 K": 34}, "doping_at_that_power_factor_per_cm3": {"300 K": 1e+20, "600 K": 6e+20}, "seebeck_coefficient_at_that_power_factor_microvolt_per_K": {"300 K": 100, "600 K": 101}}, "gap_of_these_bands_eV": 2.0}, "ground_state": {"method": "r²SCAN", "program": "dft", "energy_above_hull_meV_per_atom": 3, "magnetic_order": "none"}, "notes_on_the_results": {"notes": ["The bands are r²SCAN's, corrected by a fit to HSE06's own levels at 58 k-points. Near the edges the fit misses a point that is left out of it by about 12 meV, on average.", "The bands have a gap of 2.00 eV, against a gap of 1.59 eV in r²SCAN with spin–orbit coupling.", "Within 0.3 eV of their top, the valence bands have maxima at Γ (one valley, shared by 2 bands) and at Γ (one valley, 0.24 eV lower). Near the conduction band's bottom the fit misses one of HSE06's own levels by 39 meV.", "The highest power factor is sought among the dopings of 10¹⁷ to 10²¹ per cm³ that give the coefficient the carriers' own sign, and leave the Fermi level within 0.5 eV of the gap. At 900 K it is still rising at one of those limits. At 300 and 600 K its coefficient is under 100 μV/K in size, so the carriers' own conduction of heat would leave a poor thermoelectric.", "The remaining notes are on the crystal's structure and ground state.", "An estimate puts this formula's other structure higher. It rests on a stored DFT result in the DFT code's r²SCAN+rVV10, shifted by a fit to the scale of the DFT code's r²SCAN. Only the shift depends on a structure that a learned potential relaxed."], "on_the_method": {"known_error": "In our only tests with gaps over 1 eV in r²SCAN, on three oxides and TiCoSb, whose gaps reach 2.2 eV, it fell short of all 14 measured coefficients, typically by a third."}}, "run_times": {"this_property": ["r²SCAN+SOC single point with band energies, 6 runs (8 atoms, 75 k-points): from 11 s (bands at 30 k-points) to 37 s (bands at 130 k-points) on 16 vCPUs (AMD EPYC), summing to 2.2 min.", "r²SCAN+SOC single point with band energies, 2 runs (8 atoms, 75 k-points, bands at 6 k-points): 18 to 20 s each on 4 vCPUs (AMD EPYC).", "Gaussian-process model of a hybrid's correction to the bands, 4 runs: 2 to 4 s each on 4 vCPUs (AMD EPYC), summing to 13 s.", "HSE06+SOC single point with band energies, 3 runs (8 atoms, 3×3×3 k-mesh, light settings): from 2.0 min (bands at 16 k-points) to 3.0 min (bands at 20 k-points) on 16 vCPUs (AMD EPYC), summing to 7.5 min.", "BoltzTraP2, band interpolation and Boltzmann transport (8 atoms, 18 bands, 473 irreducible k-points): 23 s on 4 vCPUs (AMD EPYC).", "BoltzTraP2, band interpolation and search for valleys (8 atoms, 18 bands, 473 irreducible k-points): 21 s on 4 vCPUs (AMD EPYC).", "Together these used 2.7 vCPU-hours."]}}